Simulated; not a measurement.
{"material": "amorphous Ge₂₁Sb₁₀Se₆₀Te₉", "nominal_atomic_percent": {"Ge": 21.0, "Sb": 10.0, "Se": 60.0, "Te": 9.0}, "how_its_cells_were_made": "A learned potential (a NEP) cooled 6 melts of about 100 atoms (starting temperature 1200 K) at 0.7 K/ps, under 0.3 GPa, and another, PET-MAD, annealed them. VASP, in r²SCAN+rVV10 without spin, then relaxed each glass's atoms and volume at 0 K. The melts were cooled under a load, which was chosen to bring six trial glasses near their measured densities. So fast a quench leaves more disorder than a real glass has, and the composition may really crystallise or unmix.", "cell": "Number 6 of 6. One cell's values scatter about the glass's.", "atoms_in_the_cell": {"Ge": 21, "Sb": 10, "Se": 60, "Te": 9}, "structure": {"method": "A learned potential's quench, last relaxed in r²SCAN+rVV10 by our DFT code.", "cubic_cell_side_angstrom": 14.608, "positions_angstrom": {"Ge": [[5.16, 0.49, 6.06], [7.96, 6.79, 6.38], [2.47, 6.14, 10.12], [5.38, 13.42, 1.85], [5.38, 0.85, 11.53], [12.46, 11.43, 7.81], [8.08, 7.91, 13.1], [6.26, 5.79, 3.98], [13.64, 2.02, 12.41], [2.15, 1.56, 7.22], [0.59, 13.14, 5.85], [1.68, 3.71, 13.24], [8.14, 12.84, 3.14], [10.48, 3.26, 12.98], [9.18, 10.66, 12.4], [11.87, 3.55, 3.15], [3.3, 0.06, 4.43], [10.72, 11.76, 0.88], [8.19, 0.24, 6.16], [4.36, 12.6, 10.72], [0.44, 4.86, 1.97]], "Sb": [[11.76, 13.95, 10.49], [9.18, 8.41, 9.52], [12.38, 6.7, 5.79], [6.43, 3.9, 12.6], [2.47, 9.97, 9.71], [4.67, 9.71, 1.17], [9.57, 3.53, 5.64], [13.49, 5.72, 9.43], [9.11, 4.52, 1.31], [1.78, 7.74, 14.38]], "Se": [[14.37, 10.96, 6.43], [0.18, 9.47, 13.04], [2.49, 4.37, 0.79], [13.85, 12.48, 10.86], [4.16, 12.18, 0.28], [4.06, 7.88, 9.94], [10.26, 12.56, 13.3], [10.51, 10.27, 7.01], [11.16, 5.05, 14.32], [11.86, 13.65, 1.74], [9.91, 5.68, 7.26], [1.09, 5.14, 4.25], [9.33, 1.77, 7.58], [11.85, 13.7, 7.88], [1.5, 13.96, 7.86], [12.13, 3.05, 5.46], [13.16, 7.86, 7.96], [2.87, 11.25, 11.96], [0.85, 2.98, 8.54], [8.03, 7.38, 4.07], [2.17, 9.25, 1.79], [4.4, 2.15, 7.57], [6.43, 13.34, 11.68], [13.43, 14.31, 4.82], [7.07, 10.09, 13.28], [10.37, 8.66, 12.87], [0.5, 7.26, 10.84], [3.3, 4.36, 11.55], [6.54, 13.6, 7.32], [12.34, 10.02, 1.13], [13.76, 2.89, 1.86], [10.39, 3.87, 10.65], [10.06, 2.23, 2.39], [4.03, 0.74, 2.29], [4.92, 1.97, 13.59], [13.96, 6.85, 1.44], [4.35, 8.32, 13.66], [9.65, 13.49, 4.86], [7.43, 6.52, 0.27], [10.81, 5.7, 3.16], [6.28, 5.11, 6.28], [8.37, 2.58, 13.88], [7.35, 8.65, 7.66], [12.89, 10.52, 10.01], [5.94, 12.23, 3.85], [1.71, 1.78, 4.9], [8.79, 10.96, 10.07], [6.7, 2.49, 10.43], [2.27, 12.53, 4.29], [7.57, 14.23, 1.3], [13.38, 1.33, 10.17], [11.69, 1.26, 13.54], [4.31, 6.93, 3.3], [4.5, 11.31, 8.73], [7.48, 6.99, 11.0], [3.36, 0.14, 10.55], [6.83, 1.45, 4.66], [11.25, 6.04, 10.82], [9.01, 10.83, 2.22], [1.14, 1.38, 13.31]], "Te": [[12.87, 12.11, 3.58], [1.95, 5.19, 7.72], [11.12, 9.07, 4.88], [6.38, 3.9, 2.26], [0.31, 7.6, 4.27], [4.27, 8.83, 4.97], [2.1, 8.14, 6.51], [14.29, 11.28, 0.08], [13.94, 4.61, 12.59]]}}, "density": {"method": "The volume that VASP's r²SCAN+rVV10 gave after the learned potential's quench.", "known_error": "It was about 4% under the measured density in 32 chalcogenide glasses and films.", "g_per_cm3": 4.6}, "thermal_conductivity": {"method": "Calculated by the harmonic theory of Allen and Feldman, in r²SCAN+rVV10 without spin, by our plane-wave PAW DFT code. That relaxed the cell's atoms again at its volume, to 0.003 eV/Å, and found its force constants by perturbation theory, at 300 eV and Γ. They were interpolated to 4×4×4 wavevectors. The long-ranged forces of the Born charges are left out in this cell, where the filled and empty levels at that k-point, which may be a defect's, lie within 0.5 eV, and the levels there are smeared by 0.05 eV. A mode's diffusivity sums its couplings to the others by the heat flux, and we gave that sum's delta function a Gaussian's standard deviation of 0.37 meV, which is four spacings of the lower half of the modes. The modes have Bose–Einstein statistics, and the structure is frozen at every temperature. Anharmonicity, the long free paths of sound waves, any electrons' heat and a film's interfaces are left out.", "known_error": "It usually reads low, and it failed its check on changes. For about 35 chalcogenide glasses and films at room temperature, it gave a median of about 0.75 of the measured value, and 0.6 to 1.15 for eight in ten. Most bulk selenides read about 0.7, as did Ge₂Sb₂Te₅, the best-measured film, while one laboratory's films and two Te-rich glasses mostly read high. It followed the changes among bulk Ge–Ga–Se glasses, but among like tellurides it did worse than assuming none. Other temperatures are unchecked, and many such glasses soften or crystallise below 600 K.", "at_300_k_w_per_m_k": 0.136, "along_x_y_and_z_at_300_k_w_per_m_k": [0.135, 0.13, 0.143], "by_temperature_w_per_m_k": {"100 K": 0.125, "150 K": 0.131, "200 K": 0.134, "250 K": 0.135, "300 K": 0.136, "400 K": 0.137, "500 K": 0.137, "600 K": 0.137}}, "run_times": ["r²SCAN+rVV10 relaxation, perturbation theory and Allen–Feldman sums in our DFT code (100 atoms): 1,086 s on 16 vCPUs (AMD EPYC)."]}